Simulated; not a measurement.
{"formula": "Ca2IrAl3", "space_group": "P6_3/mmc", "property": "Bader charges", "method": {"name": "r²SCAN, with Bader's analysis of the density", "program": "our DFT code", "known_error": "In our tests on over 100 crystals, our DFT code's and VASP's mean charges of an element differed by 0.01 e in the median, and by about 0.3 e at most, in perchlorates, where our DFT code's match a calculation with all the electrons."}, "notes": ["A Bader charge is not an oxidation state: in a salt it's usually smaller, and in an alloy it also counts how the atoms share the space.", "Our own script averages the atoms' charges, and gives any maximum of the density on a bond between two like atoms of a non-metal or metalloid to those atoms.", "Electrons between the atoms, as in an electride, count as an atom's unless the density has a maximum there.", "The values leave out spin–orbit coupling."], "structure": {"cell": {"a": 5.571, "c": 8.706}, "sites": [["Ca", "4f", "1/3", "2/3", 0.0537], ["Ir", "2a", 0, 0, 0], ["Al", "6h", 0.841, 0.682, 0.25]], "relaxed_in": "r²SCAN", "starting_structure": "a calculated one from the Open Quantum Materials Database"}, "values": {"mean_charges_e": {"Ca": 1.3, "Ir": -4.01, "Al": 0.47}, "mean_basin_volumes_Å3": {"Ca": 13.7, "Ir": 39.2, "Al": 16.8}}, "ground_state": {"method": "r²SCAN", "program": "our DFT code", "energy_above_hull_meV_per_atom": 0, "magnetic_order": "none"}, "run_times": {"this_property": ["Our DFT code, r²SCAN single point with Bader charges (12 atoms, 486 k-points): 32 s on 4 vCPUs (AMD EPYC)."]}}